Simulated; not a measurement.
{"formula": "LuNiBi", "space_group": "F-43m", "property": "Seebeck coefficient against doping and temperature", "of": {"carriers": "holes"}, "method": {"name": "Boltzmann equation at a constant relaxation time, on r²SCAN's bands with spin–orbit coupling", "program": "The DFT code and BoltzTraP2 26.3.1", "known_error": "In our tests on six undoped semimetals at 300 K, it had the wrong sign in four, and missed the measured coefficients by 9 to 177 μV/K. In later tests with the DFT code on ScAs and WSi₂, whose bands overlap by over 1 eV, it had the right signs, and missed their small coefficients by up to 7 μV/K. In our tests on 18 doped crystals with gaps under 1 eV in r²SCAN, it missed 76 measured coefficients by 24 μV/K in the median, and nine in ten by under 100."}, "notes": ["BoltzTraP2 interpolated the bands from 208 k-points that symmetry leaves distinct, and misses further points near the edges by about 2 meV.", "Each mass is that of one parabolic band with as many holes and the same conductivity or Seebeck coefficient. Those are of the holes alone, and count the undoped crystal's own among them.", "While one sign of carrier conducts, the coefficient depends on how the relaxation time changes with energy, and not on its length. The second set of values has scattering in proportion to the density of states, which in doped crystals missed measurements by more, nearly always falling short, and sometimes had the wrong sign.", "The highest power factor is sought among the dopings of 10¹⁷ to 10²¹ per cm³ that give the coefficient the carriers' own sign, and leave the Fermi level within 0.5 eV of the gap.", "Doping only moves the Fermi level in the static crystal's bands, which is crude at 10²¹ per cm³. Phonon drag and polarons are left out, and whether the crystal can be so doped or so heated isn't calculated.", "The remaining notes are on the crystal's structure and ground state.", "Without spin–orbit coupling, the gap in r²SCAN of a compound of Pb, Bi or Po can be far wider than the real one, as it is in PbTe and Bi₂Te₃."], "caution": "Some of these results are doubtful; see the notes after them.", "structure": {"cell": {"a": 6.352}, "sites": [["Lu", "4a", 0, 0, 0], ["Ni", "4c", 0.25, 0.25, 0.25], ["Bi", "4b", 0.5, 0.5, 0.5]], "relaxed_in": "r²SCAN", "starting_structure": "a calculated one from the Materials Project"}, "values": {"net_doping_per_cm3": [1e+18, 1e+19, 1e+20, 1e+21], "seebeck_coefficient_microvolt_per_K": {"300 K": [83, 217, 87, 23], "600 K": [-2, 45, 139, 48], "900 K": [-16, -1, 106, 72]}, "seebeck_coefficient_with_scattering_by_density_of_states_microvolt_per_K": {"300 K": [247, 184, 54, 1], "600 K": [146, 150, 99, 6], "900 K": [106, 109, 107, 14]}, "conductivity_over_relaxation_time_1e18_per_ohm_m_s": {"300 K": [0.28, 0.75, 7.0, 52], "600 K": [2.5, 2.7, 7.0, 51], "900 K": [6.8, 6.8, 9.0, 49]}, "undoped_seebeck_coefficient_microvolt_per_K": {"300 K": 18, "600 K": -8, "900 K": -18}, "undoped_seebeck_coefficient_with_scattering_by_density_of_states_microvolt_per_K": {"300 K": 246, "600 K": 145, "900 K": 106}, "undoped_conductivity_over_relaxation_time_1e18_per_ohm_m_s": {"300 K": 0.26, "600 K": 2.5, "900 K": 6.8}, "undoped_carriers_of_each_sign_per_cm3": {"300 K": 2.3e+18, "600 K": 2.2e+19, "900 K": 6.1e+19}, "fermi_level_below_the_valence_band_top_eV": {"300 K": [-0.04, 0.0, 0.12, 0.46], "600 K": [-0.01, 0.0, 0.1, 0.45], "900 K": [0.01, 0.02, 0.08, 0.43]}, "conductivity_mass_in_electron_masses": {"300 K": [0.4, 0.4, 0.4, 0.54], "600 K": [0.41, 0.41, 0.42, 0.55], "900 K": [0.44, 0.44, 0.44, 0.57]}, "seebeck_mass_in_electron_masses": {"300 K": [0.63, 0.64, 0.66, 0.77], "600 K": [0.67, 0.67, 0.68, 0.8], "900 K": [0.7, 0.7, 0.71, 0.83]}, "highest_power_factor_over_relaxation_time_1e10_W_per_m_K2_s": {"300 K": 5.7, "600 K": 16, "900 K": 27}, "doping_at_that_power_factor_per_cm3": {"300 K": 6e+19, "600 K": 2e+20, "900 K": 5e+20}, "seebeck_coefficient_at_that_power_factor_microvolt_per_K": {"300 K": 120, "600 K": 105, "900 K": 100}, "gap_of_these_bands_eV": 0.15}, "ground_state": {"method": "r²SCAN", "program": "dft", "energy_above_hull_meV_per_atom": 0, "magnetic_order": "none"}, "notes_on_the_results": {"notes": ["The undoped crystal's own electrons and holes change the coefficient by 10 μV/K or more up to 10¹⁹ per cm³ at 300 K, up to 10²⁰ at 600 K and up to 10²⁰ at 900 K, and the second set's often at heavier doping and lower temperature too. Those values, of which some even have their sign reversed, hang on the gap, and on giving electrons and holes the same relaxation time. HSE06 gives these bands a gap of 0.09 eV.", "The bands have a gap of 0.15 eV, against a gap of 0.21 eV without spin–orbit coupling. A narrow gap or an overlap can change much with the method, and these results with it.", "Within 0.3 eV of their top, the valence bands have maxima at Γ (one valley, shared by 2 bands).", "The undoped values hang on the gap, and the coefficient above all on the assumption that electrons and holes have the same relaxation time. At 600 and 900 K the two sets disagree even in its sign, so the bands alone don't settle it."]}, "run_times": {"this_property": ["r²SCAN+SOC single point with band energies, 4 runs (3 atoms, 7×7×7 k-mesh): from 15 s (bands at 10 k-points) to 33 s (bands at 98 k-points) on 4 vCPUs (Intel Xeon), summing to 1.7 min.", "BoltzTraP2, band interpolation and Boltzmann transport (3 atoms, 10 bands, 208 irreducible k-points): 23 s on 4 vCPUs (AMD EPYC).", "BoltzTraP2, band interpolation and search for valleys (3 atoms, 10 bands, 208 irreducible k-points): 25 s on 4 vCPUs (AMD EPYC).", "Together these used 9.9 vCPU-minutes."]}}